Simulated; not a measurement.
{"formula": "Y2Fe2B2C", "space_group": "C2/m", "property": "magnetocrystalline anisotropy and orbital moments", "method": {"name": "r²SCAN with spin–orbit coupling, in the projected form, by second variation, summed by tetrahedra", "program": "dft", "known_error": "On 20 ferromagnetic metals in our tests, given their measured structures and orders, it had the measured easy direction for 16 and the anisotropy constant within a factor of two for 10, but another order can reverse its sign. r²SCAN has no unique form for spins that can tilt. On 60 random magnets with small cells, in the DFT code but with smearing, older PAW data and coarser k-meshes, the spin–orbit part in its multicollinear form, which we trust less, differed from the projected form's by a median of 21%, and had the other sign for 6. In the projected form, second variation came within 10% of self-consistent runs for 56 of the 58 of those that had both."}, "notes": ["The anisotropy is for 0 K, and includes the dipolar energy. We haven't tested the orbital moments against measurements.", "The remaining notes are on the crystal's structure and ground state.", "r²SCAN puts the magnetic metals Cr, Fe and Co too low in energy beside many of their compounds, so one that has been made can seem unstable, most of all where that element is among its competing phases."], "caution": "The crystal's structure or ground state is in some doubt; see the notes after the results.", "values": {"anisotropy_constant_MJ_per_m3": 0.082, "anisotropy_energy_meV_per_magnetic_atom": 0.024, "easy_axis": "b", "hard_axis": "[0.24 0 1]", "direction_is_clear_of_the_k_point_error": true, "orbital_moments_μB": {"spins along b": {"Fe": 0.018}, "spins along [1 0 0.43]": {"Fe": 0.012}}}, "structure": {"cell": {"a": 10.178, "b": 3.564, "c": 6.401, "beta": 126.37}, "sites": [["Y", "4i", 0.4385, 0, 0.6866], ["Fe", "4i", 0.2029, 0, 0.0931], ["B", "4i", 0.1962, 0, 0.7683], ["C", "2a", 0, 0, 0]], "relaxed_in": "r²SCAN", "starting_structure": "a calculated one, made by putting other elements into a structure from the Materials Project or the Crystallography Open Database and relaxing it with the learned potential PET-OMat"}, "ground_state": {"method": "r²SCAN", "program": "dft", "energy_above_hull_meV_per_atom": 45, "magnetic_order": "antiferromagnetic"}, "notes_on_the_results": {"notes": ["In the calculated order, spins are parallel out to 2.62 Å, and opposed in 1/3 of the Fe–Fe pairs at 3.56 Å and in all at 5.03 Å. The real crystal's pattern can be another.", "Spin–orbit coupling is added to the collinear state by second variation. In r²SCAN the spin moments within atomic spheres are Fe ±0.67, B ±0.05 μB.", "The easiest direction is b. Spins along [1 0 0.43] cost 0.0240 meV per magnetic atom more, and along [0.24 0 1], the hardest, 0.0516. The barrier between the first two is K = 0.082 MJ/m³, to within about 0.006 from the k-points and how they are summed.", "In meV per magnetic atom, the energy along [1 0 0.43] less that along b is made of +0.0192 from spin–orbit coupling in second variation with smearing, +0.0018 from removing the smearing and +0.0030 from the dipolar fields between the atoms (without a sample's shape). Half the change in each element's spin–orbit energy is Y +0.0008, Fe +0.0182, B +0.0001, C +0.0003. That splits what two elements cause together equally between them, and would add up to the first part if second order were exact.", "Orbital moments are means over a site's atoms, projected on orthogonalised (Löwdin) atomic orbitals, in second variation, and positive where parallel to the atom's spin.", "The dipolar part is summed over the spin density of the run without spin–orbit coupling. It leaves out each atom's field on itself, taking an atom to be all the points that lie nearest to it.", "In its projected form, r²SCAN sees the spin density only along the direction that is being tested, so a tilt of the spins away from that direction has no exchange field.", "The finest k-mesh has 1,800 points. The directions' energies are summed on it by tetrahedra, which have no smearing but converge more slowly with the k-mesh. The density, the spin and orbital moments and the elements' shares have a Gaussian smearing of 0.1 eV. The PAW data and the cutoff, of 561 eV, are the defaults of the DFT code.", "The remaining notes are on the crystal's structure and ground state.", "DFT often gives a metal weak moments that the real one lacks, so this one's may not be real."]}, "run_times": {"this_property": ["r²SCAN single point (14 atoms, 225 k-points, spin-polarised): 21 s on 4 vCPUs (Intel Xeon).", "NumPy and SciPy, dipolar sum over the spin density: 4 s on 4 vCPUs (Intel Xeon).", "r²SCAN single point with force-theorem magnetic anisotropy, continued from the converged state (14 atoms, 225 k-points, 1,800-point k-mesh for the non-self-consistent bands, spin-polarised): 6.8 min on 4 vCPUs (Intel Xeon).", "Together these used 29 vCPU-minutes."]}}